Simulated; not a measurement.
{"material": "amorphous Si₅₁N₃₁C₉H₉ at 2.381 g/cm³", "family": "covalent amorphous films", "design": {"base": "Si", "second": "N", "second_percent": 31, "third": "C", "third_percent": 9, "fourth": "H", "fourth_percent": 9, "packing": 89}, "nominal_atomic_percent": {"C": 9.0, "H": 9.0, "N": 31.0, "Si": 51.0}, "method": "One cell of this glass, which learned potentials quenched from the melt and DFT then relaxed. One cell's values scatter about the glass's. Springs hindered gas molecules from forming while it was hot, and where there is Si they also hinder any O from bonding to C or H. The density is an input. So fast a quench leaves far more dangling bonds than a real film has, and the composition may really crystallise or unmix. VASP then calculated the cells in r²SCAN+rVV10 at one k-point, without spin. A cell counts as relaxed if no force is over 0.15 eV/Å. A learned potential proposes how the ions follow a strain or a field, and directions in which it slides are pinned. That can leave one cell's modulus a fifth too high. The moduli are Voigt's averages, an upper bound. Neighbours are counted within 0.4 Å of the sum of their covalent radii but not across four-membered rings, and their means are over the atoms other than hydrogen. The mean bond length averages each kind of bond's median, and leaves out bonds to hydrogen. The formation energy is from the elements' crystals and molecules, whose runs had their own cutoff and k-meshes, with no correction. The electrons' responses are plain r²SCAN's. The spectrum is of independent electrons on a finer mesh, with the empty bands raised by HSE06's shift. The index is at 633 nm, from ε∞ in a finite field, with that spectrum's dispersion. A defect's absorption can pull a cell's index below √ε∞.", "check_against_measurements": {"summary": "Against measurements on deposited films, at their measured densities, this method's mean error, and its root-mean-square error in a change, were: Young's modulus 15% high and 31% (9 cases, and 4 with no value); index 31% high and 76% (10 cases, and 7 with no value); dielectric constant κ 4% low and 23% (13 cases, and 1 with no value). Over amorphous materials of all sorts, they were 1% high and 2% for 50 bond lengths, and 1% high and 13% for 53 coordination numbers. The index did no better than predicting no change. No formation energy or thermal conductivity was compared.", "properties": {"Young's modulus": {"bar": "missed, with an error in a change of 31%, against a bar of 22% and 143% for predicting no change", "least_change_taken_as_resolved": "37%"}, "dielectric constant κ": {"bar": "missed, with an error in a change of 23%, against a bar of 15% and 40% for predicting no change", "least_change_taken_as_resolved": "27%"}, "mean bond length": {"bar": "missed, with an error in a change of 2.7% among films, against a bar of 2% and 22% for predicting no change", "least_change_taken_as_resolved": "4%"}, "mean coordination number": {"bar": "missed, with an error in a change of 13% (15% among films), against a bar of 10% and 69% for predicting no change", "least_change_taken_as_resolved": "17%"}}, "failed": {"refractive index": "an error in a change of 76%, against a bar of 3.5% and 18% for predicting no change"}}, "atoms_in_the_cell": {"C": 10, "H": 10, "N": 34, "Si": 56}, "density_g_per_cm3": 2.381, "youngs_modulus_gpa": 138.067, "mean_coordination": 3.54, "mean_bond_length_angstrom": 1.902, "formation_energy_ev_per_atom": -0.425, "pressure_gpa": -2.366, "bulk_modulus_gpa": 83.26, "shear_modulus_gpa": 56.417, "hse06_gap_between_levels_at_gamma_ev": 0.261, "failures": ["It gave no response to a field. Its gap in r²SCAN is under 0.25 eV, which is too narrow for a finite field."], "structure_from_the_learned_potential": {"cubic_cell_side_angstrom": 11.497, "positions_angstrom": {"C": [[5.109, 8.046, 5.683], [3.912, 1.993, 6.695], [7.002, 11.116, 10.409], [3.7, 6.483, 7.673], [4.458, 9.169, 9.79], [7.449, 0.644, 5.179], [0.582, 2.064, 3.712], [5.749, 10.818, 7.569], [9.41, 5.144, 6.553], [8.359, 1.127, 7.978]], "H": [[0.073, 4.785, 3.544], [8.966, 5.258, 3.72], [10.715, 5.106, 11.455], [3.575, 2.498, 0.026], [8.817, 7.38, 2.591], [5.592, 8.259, 0.705], [9.016, 3.485, 0.794], [4.436, 5.036, 3.07], [6.582, 9.722, 1.287], [10.319, 3.416, 2.173]], "N": [[0.026, 3.08, 10.093], [3.404, 6.999, 0.176], [6.074, 0.775, 2.788], [8.3, 9.877, 6.708], [9.211, 1.429, 10.77], [6.566, 2.993, 6.714], [3.105, 0.117, 8.632], [1.911, 0.161, 5.809], [9.559, 10.345, 9.199], [0.14, 0.705, 9.72], [3.569, 1.708, 3.815], [7.26, 8.65, 9.111], [1.986, 7.956, 9.282], [6.161, 3.284, 3.89], [11.028, 5.615, 8.99], [1.689, 5.425, 10.824], [0.706, 10.155, 8.029], [9.279, 7.546, 7.948], [0.797, 8.173, 0.145], [5.612, 1.753, 9.072], [0.361, 10.911, 3.262], [10.469, 0.665, 5.618], [5.065, 5.056, 5.613], [6.845, 9.551, 4.09], [6.763, 6.434, 7.437], [5.611, 6.647, 10.105], [6.542, 6.401, 3.587], [9.453, 10.128, 4.177], [8.261, 7.541, 5.169], [11.391, 1.319, 1.053], [3.198, 9.385, 7.113], [4.617, 10.983, 5.029], [8.168, 5.81, 9.78], [9.165, 1.21, 2.98]], "Si": [[9.675, 6.581, 9.402], [6.145, 11.183, 4.18], [6.951, 6.933, 9.103], [3.849, 4.688, 8.381], [10.548, 9.86, 2.923], [3.499, 0.83, 5.289], [4.712, 9.713, 6.29], [5.065, 2.205, 2.981], [5.629, 0.923, 10.645], [0.155, 4.754, 10.356], [11.089, 5.473, 7.225], [7.058, 2.487, 8.285], [0.303, 7.555, 6.188], [0.052, 3.664, 4.527], [11.303, 10.568, 9.421], [6.233, 7.95, 4.413], [5.576, 4.959, 3.994], [8.681, 9.135, 8.234], [8.28, 6.547, 3.683], [9.761, 9.638, 0.759], [1.909, 7.172, 10.823], [1.184, 9.986, 11.357], [8.307, 9.278, 5.09], [0.504, 0.496, 4.768], [0.615, 8.403, 8.313], [9.415, 3.595, 5.655], [7.269, 2.601, 5.168], [8.091, 2.545, 0.1], [3.523, 3.215, 1.344], [2.453, 2.829, 7.675], [10.769, 8.282, 10.717], [7.654, 1.004, 1.923], [8.383, 6.584, 6.741], [1.373, 4.277, 6.292], [7.396, 4.173, 9.949], [0.379, 2.08, 8.651], [10.643, 2.012, 2.453], [2.156, 10.748, 7.371], [5.184, 4.948, 10.244], [10.014, 1.751, 7.014], [1.043, 0.078, 1.694], [4.965, 3.628, 6.652], [3.448, 8.225, 8.431], [3.27, 5.219, 0.108], [4.608, 0.815, 8.004], [7.613, 10.551, 0.633], [6.087, 9.913, 9.24], [2.246, 6.383, 6.476], [8.576, 0.274, 9.619], [2.199, 1.882, 2.725], [9.166, 0.346, 4.496], [7.419, 11.398, 6.888], [10.921, 1.667, 10.941], [3.437, 10.761, 10.187], [4.794, 7.823, 11.057], [5.212, 6.504, 6.598]]}}, "structure_relaxed_by_dft": {"cubic_cell_side_angstrom": 11.497, "positions_angstrom": {"C": [[5.087, 8.069, 5.681], [3.918, 2.005, 6.689], [7.017, 11.132, 10.416], [3.706, 6.488, 7.683], [4.462, 9.186, 9.794], [7.447, 0.648, 5.171], [0.583, 2.066, 3.71], [5.758, 10.829, 7.568], [9.409, 5.092, 6.608], [8.373, 1.127, 7.974]], "H": [[0.088, 4.806, 3.529], [8.834, 5.203, 3.748], [10.716, 5.083, 11.49], [3.527, 2.495, 11.484], [8.81, 7.352, 2.589], [5.619, 8.261, 0.716], [8.908, 3.473, 0.857], [4.447, 5.023, 3.009], [6.671, 9.639, 1.278], [10.299, 3.412, 2.176]], "N": [[0.039, 3.077, 10.1], [3.419, 7.013, 0.162], [6.093, 0.782, 2.778], [8.29, 9.858, 6.7], [9.211, 1.419, 10.794], [6.572, 3.003, 6.697], [3.132, 0.144, 8.635], [1.918, 0.168, 5.803], [9.569, 10.339, 9.198], [0.11, 0.709, 9.713], [3.579, 1.715, 3.8], [7.267, 8.66, 9.113], [1.989, 7.96, 9.29], [6.172, 3.3, 3.882], [11.041, 5.601, 9.011], [1.694, 5.438, 10.837], [0.727, 10.177, 8.045], [9.265, 7.52, 7.984], [0.784, 8.197, 0.139], [5.646, 1.771, 9.077], [0.338, 10.909, 3.272], [10.468, 0.647, 5.609], [5.045, 5.061, 5.594], [6.829, 9.54, 4.069], [6.763, 6.461, 7.404], [5.613, 6.666, 10.083], [6.508, 6.456, 3.604], [9.404, 10.114, 4.154], [8.416, 7.503, 5.186], [11.392, 1.307, 1.063], [3.208, 9.41, 7.129], [4.622, 11.001, 5.028], [8.154, 5.784, 9.754], [9.15, 1.184, 2.959]], "Si": [[9.677, 6.561, 9.436], [6.152, 11.187, 4.179], [6.953, 6.939, 9.074], [3.856, 4.678, 8.388], [10.551, 9.822, 2.948], [3.497, 0.844, 5.281], [4.715, 9.742, 6.302], [5.073, 2.216, 2.977], [5.647, 0.92, 10.618], [0.167, 4.75, 10.383], [11.1, 5.47, 7.237], [7.095, 2.504, 8.26], [0.287, 7.55, 6.219], [0.046, 3.676, 4.504], [11.322, 10.559, 9.445], [6.057, 8.007, 4.299], [5.565, 4.975, 3.977], [8.698, 9.127, 8.232], [8.26, 6.559, 3.711], [9.842, 9.717, 0.731], [1.916, 7.192, 10.835], [1.137, 9.983, 11.389], [8.296, 9.22, 5.091], [0.504, 0.486, 4.763], [0.597, 8.431, 8.352], [9.44, 3.563, 5.668], [7.296, 2.604, 5.155], [8.05, 2.514, 0.089], [3.502, 3.204, 1.319], [2.456, 2.835, 7.682], [10.751, 8.258, 10.706], [7.668, 0.961, 1.927], [8.415, 6.563, 6.733], [1.381, 4.269, 6.276], [7.382, 4.185, 9.944], [0.379, 2.078, 8.652], [10.635, 2.004, 2.457], [2.161, 10.773, 7.378], [5.179, 4.973, 10.259], [10.014, 1.725, 7.014], [1.043, 0.069, 1.718], [4.963, 3.632, 6.641], [3.455, 8.238, 8.445], [3.275, 5.232, 0.118], [4.627, 0.835, 7.988], [7.649, 10.521, 0.613], [6.09, 9.913, 9.233], [2.22, 6.396, 6.513], [8.602, 0.276, 9.609], [2.204, 1.873, 2.714], [9.157, 0.327, 4.493], [7.428, 11.397, 6.881], [10.928, 1.667, 10.952], [3.42, 10.78, 10.202], [4.814, 7.839, 11.055], [5.203, 6.514, 6.582]]}}, "run_times": ["melt and quenches on learned NEPs in LAMMPS, and an anneal on PET-MAD-S 1.6, 6 runs (105 to 110 atoms): 3,648 to 4,514 s each on 4 vCPUs (AMD EPYC).", "r²SCAN+rVV10 relaxation in VASP, 6 runs (105 to 110 atoms): 328 to 1,316 s each on 16 vCPUs (AMD EPYC, Intel Xeon).", "r²SCAN response to a field in VASP, 3 runs (105 to 110 atoms): 1,101 to 2,171 s each on 16 vCPUs (AMD EPYC, Intel Xeon).", "r²SCAN+rVV10 force constants in VASP, 3 runs (105 to 110 atoms): 697 to 827 s each on 16 vCPUs (AMD EPYC).", "r²SCAN+rVV10 elastic constants in VASP, 6 runs (105 to 110 atoms): 545 to 1,086 s each on 16 vCPUs (AMD EPYC, Intel Xeon).", "HSE06 levels in VASP, 4 runs (105 to 110 atoms): 112 to 174 s each on 16 vCPUs (AMD EPYC, Intel Xeon).", "r²SCAN optical spectrum in VASP, 4 runs (105 to 110 atoms): 308 to 706 s each on 16 vCPUs (AMD EPYC, Intel Xeon).", "r²SCAN response to a field in VASP, with no result: 118 s on 16 vCPUs (AMD EPYC).", "r²SCAN response to a field in VASP (again, by damped steps, as the Born charges had missed their sum rule) (110 atoms): 4,499 s on 16 vCPUs (AMD EPYC)."]}